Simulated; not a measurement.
{"formula": "Ni3Cu2Ge2", "space_group": "R-3m", "property": "Bader charges", "method": {"name": "r²SCAN, with Bader's analysis of the density", "program": "our DFT code", "known_error": "In our tests on over 100 crystals, our DFT code's and VASP's mean charges of an element differed by 0.01 e in the median, and by about 0.3 e at most, in perchlorates, where our DFT code's match a calculation with all the electrons."}, "notes": ["Sites are numbered by element in the order of the structure's list, and are given only where an element's atoms differ by 0.05 e or more.", "A Bader charge is not an oxidation state: in a salt it's usually smaller, and in an alloy it also counts how the atoms share the space.", "Our own script averages the atoms' charges, and gives any maximum of the density on a bond between two like atoms of a non-metal or metalloid to those atoms.", "Electrons between the atoms, as in an electride, count as an atom's unless the density has a maximum there."], "values": {"mean_charges_e": {"Ni": -0.15, "Cu": 0.11, "Ge": 0.12}, "charges_of_unlike_sites_e": {"Ni1": 0.02, "Ni2": -0.23}, "mean_basin_volumes_Å3": {"Ni": 11.1, "Cu": 11.9, "Ge": 13.8}}, "structure": {"cell": {"a": 3.966, "c": 18.643}, "sites": [["Ni", "3a", 0, 0, 0], ["Ni", "6c", 0, 0, 0.2709], ["Cu", "6c", 0, 0, 0.1352], ["Ge", "6c", 0, 0, 0.4041]], "relaxed_in": "r²SCAN", "starting_structure": "a calculated one from the Alexandria database"}, "ground_state": {"method": "r²SCAN", "program": "our DFT code", "energy_above_hull_meV_per_atom": 64, "magnetic_order": "none"}, "run_times": {"this_property": ["Our DFT code, r²SCAN single point with Bader charges (7 atoms, 1,323 k-points): 22 s on 4 vCPUs (AMD EPYC)."]}}